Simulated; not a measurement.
{"formula": "K2Mg2SeS2", "space_group": "C2/m", "property": "electric field gradients and quadrupole couplings", "method": {"name": "r²SCAN+rVV10", "program": "dft", "known_error": "In our tests on 74 crystals, 83 quadrupole couplings of various elements lay typically 10% from the measured ones, and within 25% four times in five, though small ones can be far off."}, "notes": ["The gradients are for atoms at rest. Vzz is the tensor's principal value of largest size. A coupling is the size of eQVzz/h, for the isotope's tabulated quadrupole moment Q (Stone, IAEA, INDC(NDS)-0833, 2021).", "The remaining notes are on the crystal's structure and ground state.", "The gap in r²SCAN+rVV10 is typically 20 to 30% too narrow, by our tests."], "caution": "Some of these results are doubtful; see the notes after them.", "structure": {"cell": {"a": 13.903, "b": 4.053, "c": 8.061, "beta": 124.34}, "sites": [["K", "4i", 0.4417, 0, 0.2377], ["Mg", "4i", 0.1973, 0, 0.317], ["Se", "2a", 0, 0, 0], ["S", "4i", 0.1826, 0, 0.6131]], "relaxed_in": "r²SCAN+rVV10", "starting_structure": "a calculated one from the Alexandria database"}, "values": {"sites": {"K": {"Vzz_1e21_V_per_m2": 2.98, "asymmetry": 0.29, "isotope": "39K", "quadrupole_coupling_size_MHz": 4.34, "highest_NQR_line_MHz": 2.2}, "Mg": {"Vzz_1e21_V_per_m2": 0.72, "asymmetry": 0.66, "Vzz_axis": "at 70° to its shortest bond (to S)", "isotope": "25Mg", "quadrupole_coupling_size_MHz": 3.44, "highest_NQR_line_MHz": 0.963}, "Se": {"Vzz_1e21_V_per_m2": 12.5, "asymmetry": 0.81}, "S": {"Vzz_1e21_V_per_m2": -1.65, "asymmetry": 0.82, "isotope": "33S", "quadrupole_coupling_size_MHz": 2.77, "highest_NQR_line_MHz": 1.53}}}, "ground_state": {"method": "r²SCAN+rVV10", "program": "dft", "energy_above_hull_meV_per_atom": 42, "magnetic_order": "none"}, "notes_on_the_results": {"notes": ["Where the asymmetry is near 1, Vzz's sign and axis say little."]}, "run_times": {"this_property": ["r²SCAN+rVV10 single point with electric field gradients (7 atoms, 225 k-points): 32 s on 4 vCPUs (Intel Xeon)."]}}